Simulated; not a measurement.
{"formula": "Sc6Pt2O", "space_group": "P2_1/c", "property": "orbital make-up of the electronic states", "method": {"name": "r²SCAN, with Löwdin's projections of the states", "program": "our DFT code", "known_error": "In our tests on 61 crystals, our DFT code and VASP agreed within 0.05 eV on a centre and 1 point on a share nine times in ten, but another choice of orbitals often changes a share by 10 to 60% of itself, and typically moves a centre by 0.1 eV, or by 0.3 for an early metal's d and 0.7 for a metal's p."}, "notes": ["Our DFT code projects the states on free atoms' orbitals, made orthogonal by Löwdin's method, and our own script averages over energy, so counts and shares are approximate.", "A shell's centre is the mean energy of the middle 80% of its filled states, over all its element's atoms, and its marks are the means around their 10% and 90% points. Its count includes its share of the bonds, so a formally empty shell has one too.", "What a shell has below the lowest energy that is counted, as in the 2s bands of N, O and F, is left out, so its count can be short.", "Energies are from the Fermi level, and states are counted down to −12 eV. A shell may have gaps between its marks, so its centre is a mean and needn't be a level. Weight in a distant band can pull a mark far out, and the centre too.", "Densities of states are of both spins, and are converged to about 5%, except beside narrow peaks and in dips. Those at the Fermi level are averaged over about 0.1 eV, so beside a steep edge they take in its tail.", "The rest of the states lies in shells that aren't named, such as most elements' outer s, or in no orbital, as between the atoms. Most metals' empty p shells aren't projected on, so their neighbours' counts and shares take in part of that weight.", "The d shell of Sc is wide enough to take in part of the neighbours' states, so its weight in the filled states and at the Fermi level can be too high.", "These states are calculated without spin–orbit coupling, which would split Pt 5d."], "values": {"filled_shells": {"Sc 3d": {"electrons_per_atom": 1.8, "centre_eV": -1.86, "lower_mark_eV": -5.3, "upper_mark_eV": -0.3}, "Pt 5d": {"electrons_per_atom": 8.9, "centre_eV": -3.92, "lower_mark_eV": -4.4, "upper_mark_eV": -3.2}, "O 2p": {"electrons_per_atom": 5.0, "centre_eV": -6.72, "lower_mark_eV": -7.0, "upper_mark_eV": -5.4}}, "states_at_the_fermi_level_per_eV_per_atom": 0.29, "mean_states_per_eV_per_atom_in_ranges_from_the_fermi_level": {"−1.5 to 0 eV": 0.63, "−0.3 to 0 eV": 0.67, "0 to 0.3 eV": 0.52, "0 to 1.5 eV": 1.0}, "shares_at_the_fermi_level_percent": {"Sc 3d": 79, "Pt 5d": 6, "the rest": 15}, "states_at_the_fermi_level_per_eV_per_atom_of_its_element": {"Sc 3d": 0.35, "Pt 5d": 0.075, "O 2p": 0.012}}, "structure": {"cell": {"a": 5.919, "b": 8.177, "c": 8.292, "beta": 123.9}, "sites": [["Sc", "4e", 0.1823, 0.0349, 0.3231], ["Sc", "4e", 0.2216, 0.741, 0.5649], ["Sc", "4e", 0.3447, 0.1353, 0.0321], ["Pt", "4e", 0.2693, 0.0725, 0.6818], ["O", "2a", 0, 0, 0]], "relaxed_in": "r²SCAN", "starting_structure": "a calculated one from the Alexandria database"}, "ground_state": {"method": "r²SCAN", "program": "our DFT code", "energy_above_hull_meV_per_atom": 38, "magnetic_order": "none"}, "notes_on_the_results": {"notes": ["Within 1.5 eV of the Fermi level the density of states, per eV and atom and averaged over about 0.1 eV, is highest (1.44) at +0.90 eV. Within 1.5 eV of the Fermi level it is lowest (0.29) at the Fermi level."]}, "run_times": {"this_property": ["Our DFT code, r²SCAN single point with density of states (18 atoms, 150 k-points, 960-point k-mesh for the density of states): 57 s on 16 vCPUs (AMD EPYC)."]}}